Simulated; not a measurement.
{"formula": "Cs2O", "space_group": "R-3m", "property": "Seebeck coefficient against doping and temperature", "of": {"carriers": "electrons"}, "method": {"name": "Boltzmann equation at a constant relaxation time, on r²SCAN's bands with spin–orbit coupling and without rVV10", "program": "The DFT code and BoltzTraP2 26.3.1", "known_error": "In our only tests with gaps over 1 eV in r²SCAN, on three oxides and TiCoSb, whose gaps reach 2.2 eV, it fell short of all 14 measured coefficients, typically by a third."}, "notes": ["BoltzTraP2 interpolated the bands from 146 k-points that symmetry leaves distinct, and misses further points near the edges by about 1 meV.", "Each mass is that of one parabolic band with as many electrons and the same conductivity or Seebeck coefficient.", "The values without an axis are for grains of all orientations side by side.", "While one sign of carrier conducts, the coefficient depends on how the relaxation time changes with energy, and not on its length. The second set of values has scattering in proportion to the density of states, which in doped crystals missed measurements by more, nearly always falling short, and sometimes had the wrong sign.", "The highest power factor is sought among the dopings of 10¹⁷ to 10²¹ per cm³ that give the coefficient the carriers' own sign, and leave the Fermi level within 0.5 eV of the gap.", "Doping only moves the Fermi level in the static crystal's bands, which is crude at 10²¹ per cm³. Phonon drag and polarons are left out, and whether the crystal can be so doped or so heated isn't calculated.", "The remaining notes are on the crystal's structure and ground state.", "The gap in r²SCAN+rVV10 is typically 20 to 30% too narrow, by our tests."], "caution": "Some of these results are doubtful; see the notes after them.", "structure": {"cell": {"a": 4.132, "c": 19.421}, "sites": [["Cs", "6c", 0, 0, 0.2553], ["O", "3a", 0, 0, 0]], "relaxed_in": "r²SCAN+rVV10", "starting_structure": "a measured one from the Crystallography Open Database"}, "values": {"net_doping_per_cm3": [1e+18, 1e+19, 1e+20, 1e+21], "seebeck_coefficient_microvolt_per_K": {"300 K": [-369, -182, -54, null], "600 K": [-460, -266, -102, null], "900 K": [-514, -318, -141, null]}, "seebeck_coefficient_with_scattering_by_density_of_states_microvolt_per_K": {"300 K": [-318, -139, -30, null], "600 K": [-408, -216, -62, null], "900 K": [-459, -264, -91, null]}, "seebeck_coefficient_by_axis_microvolt_per_K": {"a": {"300 K": [-369, -182, -54, null], "600 K": [-460, -265, -101, null], "900 K": [-514, -318, -140, null]}, "c": {"300 K": [-370, -183, -55, null], "600 K": [-461, -267, -103, null], "900 K": [-516, -320, -143, null]}}, "conductivity_over_relaxation_time_1e18_per_ohm_m_s": {"300 K": [0.072, 0.71, 6.5, null], "600 K": [0.068, 0.68, 6.3, null], "900 K": [0.065, 0.64, 6.0, null]}, "conductivity_over_relaxation_time_by_axis_1e18_per_ohm_m_s": {"a": {"300 K": [0.075, 0.74, 6.7, null], "600 K": [0.071, 0.71, 6.5, null], "900 K": [0.067, 0.67, 6.2, null]}, "c": {"300 K": [0.066, 0.65, 6.0, null], "600 K": [0.063, 0.62, 5.8, null], "900 K": [0.06, 0.59, 5.6, null]}}, "undoped_seebeck_coefficient_microvolt_per_K": {"900 K": -793}, "undoped_seebeck_coefficient_with_scattering_by_density_of_states_microvolt_per_K": {"900 K": -878}, "undoped_seebeck_coefficient_by_axis_microvolt_per_K": {"a": {"900 K": -772}, "c": {"900 K": -842}}, "undoped_conductivity_over_relaxation_time_1e18_per_ohm_m_s": {"900 K": 0.00052}, "undoped_conductivity_over_relaxation_time_by_axis_1e18_per_ohm_m_s": {"a": {"900 K": 0.00054}, "c": {"900 K": 0.00047}}, "undoped_carriers_of_each_sign_per_cm3": {"900 K": 7500000000000000.0}, "fermi_level_above_the_conduction_band_bottom_eV": {"300 K": [-0.04, 0.03, 0.19, null], "600 K": [-0.15, -0.02, 0.18, null], "900 K": [-0.27, -0.09, 0.16, null]}, "conductivity_mass_in_electron_masses": {"300 K": [0.39, 0.4, 0.44, null], "600 K": [0.41, 0.42, 0.45, null], "900 K": [0.43, 0.44, 0.47, null]}, "seebeck_mass_in_electron_masses": {"300 K": [0.38, 0.38, 0.39, null], "600 K": [0.39, 0.39, 0.4, null], "900 K": [0.39, 0.39, 0.4, null]}, "highest_power_factor_over_relaxation_time_1e10_W_per_m_K2_s": {"300 K": 2.5, "600 K": 6.8, "900 K": 12}, "doping_at_that_power_factor_per_cm3": {"300 K": 2e+19, "600 K": 6e+19, "900 K": 1e+20}, "seebeck_coefficient_at_that_power_factor_microvolt_per_K": {"300 K": -131, "600 K": -136, "900 K": -141}, "gap_of_these_bands_eV": 1.65}, "ground_state": {"method": "r²SCAN+rVV10", "program": "dft", "energy_above_hull_meV_per_atom": 0, "magnetic_order": "none"}, "notes_on_the_results": {"notes": ["The bands have a gap of 1.65 eV, against a gap of 1.66 eV without spin–orbit coupling.", "Within 0.3 eV of their bottom, the conduction bands have minima at Γ (one valley).", "The undoped values hang on the gap, and the coefficient above all on the assumption that electrons and holes have the same relaxation time. At 900 K they hold only for a perfect crystal, since a real one's defects can outnumber so few carriers. At 900 K the coefficient can be tens of μV/K off, since the sums count no state over 18 kT from the Fermi level. At 300 and 600 K the gap is too wide for the sums to give them.", "A null Seebeck coefficient at one doping is where the Fermi level would lie over 0.5 eV beyond the gap, which wasn't calculated."]}, "run_times": {"this_property": ["r²SCAN single point, 2 runs (3 atoms): 4 s (108 k-points) and 6 s (500 k-points) on 4 vCPUs (AMD EPYC).", "r²SCAN single point with band energies, 3 runs (3 atoms, 108 k-points): from 4 s (bands at 11 k-points) to 5 s (bands at 19 k-points) on 4 vCPUs (AMD EPYC), summing to 14 s.", "r²SCAN+SOC single point with band energies, 3 runs (3 atoms, 108 k-points): from 8 s (bands at 22 k-points) to 11 s (bands at 106 k-points) on 4 vCPUs, summing to 29 s.", "BoltzTraP2, band interpolation and Boltzmann transport (3 atoms, 4 bands, 146 irreducible k-points): 6 s on 4 vCPUs (AMD EPYC).", "BoltzTraP2, band interpolation and search for valleys (3 atoms, 4 bands, 146 irreducible k-points): 5 s on 4 vCPUs (AMD EPYC).", "Together these used 4.3 vCPU-minutes."]}}